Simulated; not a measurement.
{"formula": "FeZrCl6", "space_group": "C2/c", "property": "electronic permittivity and Born charges", "method": {"name": "HSE06 perturbation theory, with the ions held, on the structure from r²SCAN+U+rVV10 (U = 2.5 eV on Fe), in its magnetic order", "program": "dft", "known_error": "In our tests of HSE06 on 15 magnetic insulators, beside four in which it gave no value or didn't finish, the electronic permittivity was typically 6% from the measured one, and no crystal's mean error was much over 10%, except in two compounds of Eu, whose values were 20 and 51% too high, but no tested crystal was made of layers or chains."}, "notes": ["The indices and the reflectance, at normal incidence, hold well below the gap and above the vibrations, and the polarisability is by Clausius and Mossotti's relation. A single permittivity is a mean over directions, and the single index and the reflectance follow from the mean electronic permittivity. The principal indices are listed lowest first, and the birefringence is their spread.", "Tensors have x along a and y in the plane of a and b, and a Born tensor is that of the atom at its site's listed position, with a row for each direction of the field. An element's sites are numbered in the structure's order.", "The remaining notes are on the crystal's structure and ground state.", "The crystal's structure is within 0.1 Å of space group P-31c.", "In our tests on five chlorides and bromides, the gap in r²SCAN with a U was up to 1.5 eV too narrow.", "r²SCAN+U+rVV10 can choose the wrong magnetic order, or give one to a crystal that really has none.", "With a U, an order of the d orbitals can distort a crystal far more than it really does."], "caution": "Some of these results are doubtful; see the notes after them.", "values": {"electronic_permittivity": 3.35, "refractive_index": 1.83, "principal_refractive_indices": [1.73, 1.865, 1.89], "birefringence": 0.16, "reflectance_below_the_gap": 0.086, "electronic_polarisability_Å3_per_formula_unit": 21.0, "electronic_permittivity_tensor": [[3.57, 0, 0.02], [0, 3.48, 0], [0.02, 0, 2.99]], "born_charges_e": [{"site": "Fe", "mean": 1.96, "tensor": [[1.99, 0, 0.11], [0, 2.55, 0], [0.09, 0, 1.34]]}, {"site": "Zr", "mean": 4.85, "tensor": [[5.88, 0, 0.01], [0, 5.13, 0], [0.03, 0, 3.55]]}, {"site": "Cl1", "mean": -1.13, "tensor": [[-0.7, 0.57, -0.32], [0.21, -1.87, 0.3], [-0.32, 0.29, -0.82]]}, {"site": "Cl2", "mean": -1.09, "tensor": [[-1.26, -0.54, -0.05], [-0.64, -1.2, -0.44], [-0.14, -0.45, -0.82]]}, {"site": "Cl3", "mean": -1.19, "tensor": [[-1.98, -0.54, 0.31], [-0.35, -0.78, -0.12], [0.4, -0.13, -0.81]]}]}, "structure": {"cell": {"a": 6.286, "b": 10.877, "c": 11.71, "beta": 90.19}, "sites": [["Fe", "4e", 0, 0.0005, 0.25], ["Zr", "4e", 0, 0.3366, 0.25], ["Cl", "8f", 0.1466, 0.1677, 0.3698], ["Cl", "8f", 0.1738, 0.49, 0.3731], ["Cl", "8f", 0.175, 0.1577, 0.8698]], "relaxed_in": "r²SCAN+U+rVV10 (U = 2.5 eV on Fe)", "starting_structure": "a measured one from the Crystallography Open Database"}, "ground_state": {"method": "r²SCAN+U+rVV10", "program": "dft", "energy_above_hull_meV_per_atom": 0, "magnetic_order": "antiferromagnetic", "kind_of_order_is_decided_in_this_method": false}, "notes_on_the_results": {"notes": ["The field's k-mesh was a little too coarse. So HSE06's response is corrected by half of the change that PBEsol+U shows from that mesh to a converged one, since HSE06's electronic permittivity changed by about that share in our tests. Uncorrected, the mean electronic permittivity is 3.33.", "Light that passes straight through the layers has indices of 1.865 and 1.890, which differ by 0.024.", "The structure's stability wasn't tested in HSE06. In r²SCAN+U+rVV10 a vibration at Γ is imaginary, at 196i cm⁻¹.", "The remaining notes are on the crystal's structure and ground state.", "The crystal's relaxation began in space group P-31c with 16 atoms in the primitive cell, and didn't keep that symmetry.", "The magnetic order is undecided, since the lowest states are too close to rank with confidence.", "The gap depends on the order: in r²SCAN+U+rVV10 and on the same k-points, another state, with a net moment of 4.0 μB per formula unit, has a gap that is 0.06 eV narrower."]}, "run_times": {"this_property": ["HSE06 single point (16 atoms, 12 k-points, spin-polarised): 6.9 min on 16 vCPUs (Intel Xeon).", "HSE06 DFPT permittivity and Born charges with their ground state (16 atoms, 12 k-points, spin-polarised): 1.7 h on 32 vCPUs (Intel Xeon).", "PBEsol+U single point, 2 runs (16 atoms, 24 k-points, spin-polarised): 11 to 16 s each on 4 vCPUs (AMD EPYC 9R45).", "PBEsol+U search for the lowest filling of the orbitals, 2 runs (16 atoms, 12 k-points, spin-polarised, light settings): 11 to 85 s each on 4 vCPUs (Intel Xeon).", "PBEsol+U single point (16 atoms, 108 k-points, spin-polarised): 33 s on 16 vCPUs (Intel Xeon).", "PBEsol+U single point, 2 runs (16 atoms, 18 k-points, spin-polarised, light settings): 12 s each on 4 vCPUs (Intel Xeon).", "PBEsol+U single point with band energies, 2 runs (16 atoms, 108 k-points, spin-polarised): 27 s (bands at 46 k-points) and 44 s (bands at 61 k-points) on 16 vCPUs.", "PBEsol+U DFPT permittivity and Born charges with their ground state, 2 runs (16 atoms, spin-polarised): 2.2 min (12 k-points) and 5.2 min (42 k-points, 128-point k-mesh for the field's response in a reduced basis) on 16 vCPUs (Intel Xeon).", "Together these used 60 vCPU-hours."]}}